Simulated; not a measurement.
{"formula": "Ag2I2Cl5", "space_group": "C2/m", "property": "electric field gradients and quadrupole couplings", "method": {"name": "r²SCAN+rVV10", "program": "dft", "known_error": "In our tests on 74 crystals, 83 quadrupole couplings of various elements lay typically 10% from the measured ones, and within 25% four times in five, though small ones can be far off."}, "notes": ["The gradients are for atoms at rest. Vzz is the tensor's principal value of largest size. A coupling is the size of eQVzz/h, for the isotope's tabulated quadrupole moment Q (Stone, IAEA, INDC(NDS)-0833, 2021). A site's number counts its element's sites in the structure's order.", "Spin–orbit coupling is left out, which can move the gradients at and beside I. In our tests it moved some heavy elements' by next to nothing, and Bi's in Bi₂Se₃ by over half."], "caution": "Some of these results are doubtful; see the notes after them.", "values": {"sites": {"Ag": {"Vzz_1e21_V_per_m2": 2.2, "asymmetry": 0.54}, "I": {"Vzz_1e21_V_per_m2": 155, "asymmetry": 0.37, "isotope": "127I", "quadrupole_coupling_size_MHz": 2584, "highest_NQR_line_MHz": 756}, "Cl1": {"Vzz_1e21_V_per_m2": 23.1, "asymmetry": 0.29, "Vzz_axis": "towards a neighbouring I", "isotope": "35Cl", "quadrupole_coupling_size_MHz": 45.7, "highest_NQR_line_MHz": 23.2}, "Cl2": {"Vzz_1e21_V_per_m2": 33.8, "asymmetry": 0.13, "Vzz_axis": "towards a neighbouring I", "isotope": "35Cl", "quadrupole_coupling_size_MHz": 66.8, "highest_NQR_line_MHz": 33.5}, "Cl3": {"Vzz_1e21_V_per_m2": -14.8, "asymmetry": 0.73, "Vzz_axis": "at 89° to its shortest bond (to Ag)", "isotope": "35Cl", "quadrupole_coupling_size_MHz": 29.2, "highest_NQR_line_MHz": 15.8}}}, "structure": {"cell": {"a": 14.93, "b": 5.074, "c": 10.058, "beta": 131.28}, "sites": [["Ag", "4i", 0.1331, 0, 0.3925], ["I", "4i", 0.1145, 0, 0.8698], ["Cl", "2a", 0, 0, 0], ["Cl", "4i", 0.1989, 0, 0.7311], ["Cl", "4i", 0.3576, 0, 0.5935]], "relaxed_in": "r²SCAN+rVV10", "starting_structure": "a calculated one from the Alexandria database"}, "ground_state": {"method": "r²SCAN+rVV10", "program": "dft", "energy_above_hull_meV_per_atom": 92, "magnetic_order": "none"}, "notes_on_the_results": {"notes": ["By Löwdin's projections, Cl1's p orbital along the axis of Vzz holds 1.56 electrons, and the two across it 1.96 each on average; Cl2's p orbital along the axis of Vzz holds 1.39 electrons, and the two across it 1.97 each on average; Cl3's p orbital along the axis of Vzz holds 1.98 electrons, and the two across it 1.77 each on average. These counts move charge from anions to cations, so they compare only between sites with like neighbours, and to about 0.03 electron. In our tests such counts followed large changes of a gradient, but not always those of about 10%.", "At Ag and I, a coarser mesh of k-points may change the gradient by up to a quarter, or by 0.04 × 10²¹ V/m² where it is small.", "The remaining notes are on the crystal's structure and ground state.", "By the formula's charges, there are holes on its Ag or its anions, which r²SCAN+rVV10 may spread too far. So the real crystal may have moments or a gap, as most other salts with such holes do in our calculations."]}, "run_times": {"this_property": ["r²SCAN+rVV10 single point with electric field gradients, 2 runs (9 atoms): 38 s (756 k-points) and 52 s (1,536 k-points) on 16 vCPUs (Intel Xeon).", "r²SCAN+rVV10 single point (9 atoms, 375 k-points): 26 s on 16 vCPUs (Intel Xeon).", "Together these used 31 vCPU-minutes."]}}